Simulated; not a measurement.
{"formula": "Sr2IrGa7", "space_group": "P-4m2", "property": "Mössbauer parameters", "of": {"nucleus": "193Ir"}, "method": {"name": "r²SCAN", "program": "dft", "known_error": "These runs use's own PAW data, which differ from the ground state's."}, "notes": ["Spin–orbit coupling is left out, which can move the gradients at and beside Ir. In our tests it moved some heavy elements' by next to nothing, and Bi's in Bi₂Se₃ by over half."], "values": {"sites": {"Ir": {"isomer_shift_mm_per_s": -0.18, "quadrupole_splitting_mm_per_s": -2.44, "Vzz_1e21_V_per_m2": -15.8, "asymmetry": 0, "Vzz_axis": "along c"}}}, "structure": {"cell": {"a": 4.292, "c": 10.919}, "sites": [["Sr", "2g", 0, 0.5, 0.2462], ["Ir", "1a", 0, 0, 0], ["Ga", "1b", 0.5, 0.5, 0], ["Ga", "1c", 0.5, 0.5, 0.5], ["Ga", "1d", 0, 0, 0.5], ["Ga", "2g", 0, 0.5, 0.6365], ["Ga", "2g", 0, 0.5, 0.8736]], "relaxed_in": "r²SCAN", "starting_structure": "a calculated one from the Alexandria database"}, "ground_state": {"method": "r²SCAN", "program": "dft", "energy_above_hull_meV_per_atom": 82, "magnetic_order": "none"}, "notes_on_the_results": {"notes": ["The parameters are for atoms at rest. Velocities are for the γ ray of 73 keV. The splitting has the sign of eQVzz, for the ground level's tabulated quadrupole moment Q of +751 mb (Stone, IAEA, INDC(NDS)-0833, 2021).", "By Löwdin's projections in the DFT code, Ir's d orbitals hold 8.13 electrons, and dxy + dx²−y² − (dxz + dyz)/2 − dz² is −0.05, with z along the axis of Vzz. These counts move charge from anions to cations, so they compare only between sites with like neighbours, and to about 0.03 electron. A positive imbalance makes Vzz more positive, but uneven p orbitals, which aren't counted, often outweigh it.", "The isomer shift is against Ir metal, from the density at the nucleus by a straight line that is fitted to the measured shifts of 7 sites. So few sites make the known error itself unsure, and five of them are complex ions, which we calculated in salts of our own choice."]}, "run_times": {"this_property": ["r²SCAN single point with electric field gradients (10 atoms, 1,960 k-points): 3.3 min on 4 vCPUs (Intel Xeon).", "r²SCAN single point with electric field gradients on a coarser k-mesh as a check (10 atoms, 968 k-points): 51 s on 4 vCPUs (Intel Xeon).", "r²SCAN single point (10 atoms, 432 k-points): 64 s on 4 vCPUs (Intel Xeon).", "Together these used 21 vCPU-minutes."]}}